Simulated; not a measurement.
{"formula": "Eu2TiO5", "space_group": "Pnma", "property": "effective masses", "method": {"name": "r²SCAN without spin–orbit coupling or phonons, as the bare bands' conductivity masses, averaged over each edge's carriers at 300 K", "program": "The DFT code and BoltzTraP2 26.3.1"}, "notes": ["A carrier's mass is the harmonic mean over directions.", "The distance to the next band is the least at one k-point, among the states within 0.1 eV of the edge.", "A density-of-states mass is that of one band with both spins which would hold as many carriers.", "Spin–orbit coupling on its heavy atoms can change the masses markedly.", "The moments are held in their order, which a real crystal may have lost at 300 K. Another order, even of nearly the same energy, can halve or double a heavy mass.", "Values are capped at 50 mₑ. A heavier mass is only rough, and the interpolation's noise can make it far too light.", "The remaining notes are on the crystal's structure and ground state.", "r²SCAN puts Eu's filled 4f levels too high, which narrows the gap of a compound of divalent Eu or closes it, and its volume can be 5% too small. It also binds trivalent Eu too weakly, by about 0.6 eV for each Eu atom beyond its usual error, in our test against measurement.", "Beside the open 4f shell of trivalent Ce, Eu or Yb, the gap in r²SCAN usually opens at the 4f levels, and was 4 to 8 times too narrow in our tests on five oxides.", "r²SCAN can choose the wrong magnetic order, or give one to a crystal that really has none."], "caution": "Some of these results are doubtful; see the notes after them.", "values": {"electron_mass_mₑ": 29, "electron_masses_by_direction_mₑ": {"along b": 19, "along c": 29, "along a": "over 50"}, "electron_density_of_states_mass_mₑ": 10, "effective_density_of_conduction_states_at_300_K_per_cm3": 8.4e+20, "conduction_bottom_at": "Γ", "distance_to_the_next_conduction_band_of_its_spin_eV": 0.0, "distance_to_the_conduction_bottom_of_the_other_spin_eV": 2.73, "hole_mass_mₑ": 6.0, "hole_masses_by_direction_mₑ": {"along b": 3.7, "along a": 8.5, "along c": 8.9}, "hole_density_of_states_mass_mₑ": 4.6, "effective_density_of_valence_states_at_300_K_per_cm3": 2.5e+20, "valence_top_at": "Γ", "distance_to_the_next_valence_band_of_its_spin_eV": 0.0, "distance_to_the_valence_top_of_the_other_spin_eV": 0.89}, "structure": {"cell": {"a": 10.603, "b": 3.778, "c": 11.25}, "sites": [["Eu", "4c", 0.1066, 0.25, 0.2197], ["Eu", "4c", 0.1355, 0.25, 0.5604], ["Ti", "4c", 0.1833, 0.25, 0.8777], ["O", "4c", 0.021, 0.25, 0.8394], ["O", "4c", 0.2267, 0.25, 0.0414], ["O", "4c", 0.2681, 0.25, 0.7295], ["O", "4c", 0.2639, 0.25, 0.3813], ["O", "4c", 0.4932, 0.25, 0.1033]], "relaxed_in": "r²SCAN", "starting_structure": "a measured one from the Crystallography Open Database"}, "ground_state": {"method": "r²SCAN", "program": "dft", "energy_above_hull_meV_per_atom": 0, "magnetic_order": "ferromagnetic"}, "notes_on_the_results": {"notes": ["Electrons, whose edge lies at Γ: 18.7 mₑ along b, 29.1 along c and 69 along a, with a harmonic mean of 29.3. Their density-of-states mass, that of one band with both spins which would hold as many carriers as all their valleys do, is 10.4 mₑ. At the edge's own wavevector, the next band of its spin lies 0.04 eV higher. Among the states within 0.1 eV of the edge, that vertical distance falls to zero. The other spin's edge lies about 2.73 eV higher.", "The gap of these bands, 0.35 eV, is well under HSE06's, 3.42, so their edges may be other states than the real ones, or have other shapes.", "The remaining notes are on the crystal's structure and ground state.", "Its Eu has a moment of about 6 μB, which marks it as trivalent, or nearly so. The real trivalent ion has no moment in its ground state, since its orbital moment, which is left out here, cancels its spin. r²SCAN also puts its one empty majority-spin 4f level at or just above the Fermi level, which closes any real gap or makes it far too narrow."], "on_the_method": {"known_error": "We have no test on magnets or on bands as narrow as its electrons' and holes', whose masses depend strongly on the functional, and whose real carriers often hop as small polarons."}}, "run_times": {"this_property": ["r²SCAN single point with band energies, 7 runs (32 atoms, 96 k-points, spin-polarised): from 49 s (bands at 32 k-points) to 2.1 min (bands at 160 k-points) on 16 vCPUs (AMD EPYC), summing to 9.5 min.", "BoltzTraP2, band interpolation and Boltzmann transport (32 atoms, 20 bands, 226 irreducible k-points): 5 s on 4 vCPUs (AMD EPYC).", "Together these used 2.5 vCPU-hours."]}}